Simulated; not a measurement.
{"formula": "Sr3ZnCoO6", "space_group": "C2/c", "property": "a calculation that gave no result", "of": {"calculation": "magnetocrystalline anisotropy", "settings": {"functional": "r2SCAN", "self-consistent": false}}, "method": {"name": "magnetocrystalline anisotropy, for the crystal as relaxed in r²SCAN+U (U = 2.3 eV on Co)", "program": "dft"}, "notes": ["The remaining notes are on the crystal's structure and ground state.", "The crystal's structure is within 0.1 Å of space group R-3c.", "In our tests on oxides, the gap in r²SCAN with a U missed measured ones by 0.5 eV on average, and was about as often too wide as too narrow.", "r²SCAN+U can choose the wrong magnetic order, or give one to a crystal that really has none.", "With a U, an order of the d orbitals can distort a crystal far more than it really does."], "caution": "The crystal's structure or ground state is in some doubt; see the notes after the results.", "structure": {"cell": {"a": 9.019, "b": 9.495, "c": 6.632, "beta": 93.65}, "sites": [["Sr", "4e", 0, 0.1143, 0.25], ["Sr", "8f", 0.1827, 0.4318, 0.3858], ["Zn", "4e", 0, 0.7476, 0.25], ["Co", "4c", 0.25, 0.25, 0], ["O", "8f", 0.0702, 0.3442, 0.0441], ["O", "8f", 0.1321, 0.0929, 0.9143], ["O", "8f", 0.2231, 0.3151, 0.7237]], "relaxed_in": "r²SCAN+U (U = 2.3 eV on Co)", "starting_structure": "a measured one from the Crystallography Open Database"}, "ground_state": {"method": "r²SCAN+U", "program": "dft", "energy_above_hull_meV_per_atom": 0, "magnetic_order": "antiferromagnetic", "kind_of_order_is_decided_in_this_method": false}, "notes_on_the_results": {"notes": ["The anisotropy is not settled, since second variation comes out unstable, and self-consistent runs alone aren't made for an order of so low a symmetry. The finest k-mesh has 54 points, with a smearing of 0.05 eV. An unstable response may be the method's fault, or the calculated collinear order may be no minimum.", "The remaining notes are on the crystal's structure and ground state.", "The crystal's relaxation began in space group R-3c with 22 atoms in the primitive cell, and didn't keep that symmetry.", "One compound that might be among its lowest competing phases, Sr₅Co₄O₁₂ (from the Materials Project, space group P-3c1, with 126 atoms in its primitive cell), went uncalculated, so the energy above the hull may be too low.", "The magnetic order is undecided, since the lowest states are too close to rank with confidence."]}, "run_times": {"this_calculation": ["r²SCAN single point with force-theorem magnetic anisotropy, stopped by an error, 3 runs (22 atoms, 45 k-points, spin-polarised): 51 to 98 s each on 16 vCPUs (AMD EPYC), summing to 3.9 min.", "r²SCAN single point, 2 runs (22 atoms, spin-polarised): 45 s (45 k-points) and 50 s (54 k-points) on 16 vCPUs (AMD EPYC).", "pymatgen, Ewald sums of magnetic dipoles: 1 s on 4 vCPUs (AMD EPYC).", "Together these used 87 vCPU-minutes."]}}